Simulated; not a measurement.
{"formula": "CaScNpO6", "space_group": "P-31c", "property": "spin–orbit splittings at the band edges", "method": {"name": "r²SCAN with spin–orbit coupling", "program": "dft", "known_error": "In our tests on 11 semiconductors with no atom heavier than tellurium, r²SCAN's split-off energies were typically 5% under the measured ones (in Carrier and Wei, arXiv:cond-mat/0403409), while its gaps are usually too narrow, and its spin splittings have had only one test against measurement (Sakano et al., arXiv:1205.3005)."}, "notes": ["The bands, and so the gap, were made self-consistent with spin–orbit coupling, with no atom moved.", "The crystal has an inversion, which with time reversal keeps every level twofold, so no band's spins are split.", "The remaining notes are on the crystal's structure and ground state.", "Where empty 5f levels set the gap, that in r²SCAN can be far narrower than a hybrid functional's, and we haven't tested it against measurement.", "With spin–orbit coupling a gap in r²SCAN is usually too narrow, so it needn't be nearer the real one than the gap without."], "values": {"r²SCAN_gap_without_the_coupling_eV": 1.4, "r²SCAN_gap_with_the_coupling_eV": 1.15, "valence_top_at": "Γ", "conduction_bottom_at": "Γ", "valence_spin_splitting_meV": 0, "valence_spin_splitting_coefficient_α_eV_Å": 0, "conduction_spin_splitting_meV": 0, "conduction_spin_splitting_coefficient_α_eV_Å": 0}, "structure": {"cell": {"a": 5.515, "c": 9.615}, "sites": [["Ca", "2b", 0, 0, 0], ["Sc", "2c", "1/3", "2/3", 0.25], ["Np", "2d", "2/3", "1/3", 0.25], ["O", "12i", 0.0126, 0.3678, 0.6402]], "relaxed_in": "r²SCAN", "starting_structure": "a calculated one from the Alexandria database"}, "ground_state": {"method": "r²SCAN", "program": "dft", "energy_above_hull_meV_per_atom": 72, "magnetic_order": "none"}, "notes_on_the_results": {"notes": ["Without the coupling, neither edge is a threefold level that lies clear of the other bands, so no split-off energy is given."]}, "run_times": {"this_property": ["r²SCAN+SOC single point with band energies (18 atoms, 48 k-points, with a search for the band edges over many further k-points): 2.9 min on 16 vCPUs (Intel Xeon)."]}}